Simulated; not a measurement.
{"formula": "K2SbO2(PO4)", "space_group": "Pnma", "property": "relaxed structure and formation energy", "method": {"name": "r²SCAN", "program": "dft", "known_error": "On oxides and halides in our tests, it missed measured formation enthalpies by 0.07 eV per atom and volumes by 1% on average. Its competing phases and elements may have used any of our builds. Put on one zero, their energies agreed within 0.13 meV per atom in nine of ten, but about one magnetic run in fifty ended in another state."}, "notes": ["A learned potential took the relaxation's first steps, and DFT finished it. No distortion of lower symmetry was looked for, except any that an order of spins or orbitals brings, so the crystal may be unstable against one.", "The values with spin–orbit coupling rest on a further run, with no atom moved. All the others leave it out.", "The hull is built from a list of measured and predicted phases of these elements, in the same method. Most of those were relaxed by a learned potential and then loosely by DFT, which in a few left the potential's cell as it was.", "A label such as K1 counts that element's sites, in the structure's order.", "The formation energy is relative to bcc K, rhombohedral Sb, black P (measured enthalpies usually start from red P or else from white P, which lies higher) and O₂ molecules.", "Our list of phases has no other structure of this formula, so none was compared.", "The gap in r²SCAN is typically 20 to 30% too narrow, by our tests."], "structure": {"cell": {"a": 9.422, "b": 5.909, "c": 11.027}, "sites": [["K", "4c", 0.1165, 0.25, 0.3405], ["K", "4c", 0.1724, 0.25, 0.6936], ["Sb", "4a", 0, 0, 0], ["P", "4c", 0.3046, 0.25, 0.0104], ["O", "4c", 0.0009, 0.25, 0.1177], ["O", "4c", 0.3286, 0.25, 0.1454], ["O", "4c", 0.4339, 0.25, 0.9305], ["O", "4c", 0.4659, 0.25, 0.6176], ["O", "8d", 0.2114, 0.0351, 0.9727]], "relaxed_in": "r²SCAN", "before_relaxation": {"source": "a measured one from the Crystallography Open Database", "space_group": "Pnma", "cell": {"a": 9.429, "b": 5.891, "c": 11.03}, "sites": [["K", "4c", 0.1192, 0.25, 0.3394], ["K", "4c", 0.1724, 0.25, 0.694], ["Sb", "4a", 0, 0, 0], ["P", "4c", 0.3038, 0.25, 0.0094], ["O", "4c", 0.001, 0.25, 0.1167], ["O", "4c", 0.33, 0.25, 0.144], ["O", "4c", 0.429, 0.25, 0.926], ["O", "4c", 0.467, 0.25, 0.6183], ["O", "8d", 0.2107, 0.038, 0.973]]}}, "values": {"formation_energy_eV_per_atom": -2.154, "energy_above_hull_meV_per_atom": 0, "cohesive_energy_eV_per_atom": 4.62, "band_gap_eV": 3.52, "gap_is_direct": true, "least_direct_gap_eV": 3.52, "density_g_per_cm3": 3.54, "volume_Å3_per_atom": 15.35, "magnetic_order": "none", "formation_energy_with_spin_orbit_eV_per_atom": -2.15, "band_gap_with_spin_orbit_eV": 3.52, "least_direct_gap_with_spin_orbit_eV": 3.52, "dimensions_of_bonding": 3, "is_polar": false, "nearest_neighbours_Å": {"P–O": 1.5, "Sb–O": 1.97, "K–O": 2.63}, "neighbours": {"K1": "8 O at 2.69 to 3.15 Å [1 more O at 3.65 Å]", "K2": "9 O at 2.63 to 3.35 Å [1 more O at 3.59 Å]", "Sb": "6 O (2 at 1.97, 2 at 1.99 and 2 at 2.03 Å) [SbO₆ octahedron, angles 83 to 97°]", "P": "4 O (1 at 1.50, 1 at 1.51 and 2 at 1.60 Å)", "O1": "2 Sb at 1.97 Å (97° apart) and 1 K at 2.69 Å", "O2": "1 P at 1.51 Å and 4 K (1 at 2.72, 1 at 2.94 and 2 at 3.00 Å)", "O3": "1 P at 1.50 Å and 4 K (1 at 2.63, 1 at 3.06 and 2 at 3.15 Å)", "O4": "2 Sb at 1.99 Å (96° apart) and 2 K at 2.85 and 2.89 Å", "O5": "1 P at 1.60 Å, 1 Sb at 2.03 Å (P–O–Sb 126°) and 3 K (1 at 2.75, 1 at 3.16 and 1 at 3.35 Å)"}, "shortest_distances_of_other_pairs_Å": {"Sb–Sb": 2.95, "K–P": 3.37, "K–K": 3.91}, "lowest_mixture_of_other_formulas": [{"formula": "K3SbO(PO4)2", "space_group": "P2_12_12_1", "share_of_atoms": 0.75, "formation_energy_eV_per_atom": -2.266, "structure_is_by_analogy": true}, {"formula": "KSbO3", "space_group": "Pn-3", "share_of_atoms": 0.25, "formation_energy_eV_per_atom": -1.786, "structure_is_from": "the Materials Project"}], "energy_above_that_mixture_meV_per_atom": -8}, "measured": ["Measured at an unlisted temperature: a = 9.429 Å, b = 5.891 Å and c = 11.030 Å (Lachgar et al., Journal of Solid State Chemistry 63, 409, 1986; COD 1530238). The relaxed volume is 0.2% larger. In the measured cell, the relaxed fractional coordinates put every atom within 0.07 Å of its measured place.", "Measured: density 3.5 g/cm³ (orthorhombic, directly measured density).", "Measured: density 3.53 g/cm³ (orthorhombic, X-ray density from cell).", "Measured: volume 15.32 Å³/atom (diffraction)."], "notes_on_the_results": {"notes": ["Through its 6 O, Sb shares edges with 2 Sb, and corners with 2 P. Through its 4 O, P shares corners with 2 Sb. That count leaves out K.", "The relaxed crystal is itself among the listed phases, one from the Materials Project, and the Materials Project or the COD lists a sample in its space group.", "No moments survive from a start with parallel spins.", "The band gap is direct, at Γ."]}, "run_times": {"relaxation_and_ground_state": ["The learned potential PET-MAD, first guess at the structure, which DFT may not use (40 atoms): 20 s on 4 vCPUs (AMD EPYC).", "r²SCAN single point, 2 runs (40 atoms): 17 s (16 k-points, spin-polarised) and 19 s (72 k-points) on 16 vCPUs (AMD EPYC).", "r²SCAN single point (40 atoms, 12 k-points): 17 s on 4 vCPUs (AMD EPYC).", "r²SCAN relaxation (40 atoms, 16 k-points, 8 steps): 20 s on 16 vCPUs (AMD EPYC).", "r²SCAN single point with band energies (40 atoms, 16 k-points, bands at 54 k-points): 25 s on 16 vCPUs (AMD EPYC).", "r²SCAN single point with band energies (40 atoms, 16 k-points, bands at 4 k-points): 24 s on 4 vCPUs (AMD EPYC).", "r²SCAN+SOC single point with band energies, 2 runs (40 atoms, 12 k-points, bands at 12 k-points): 32 to 36 s each on 16 vCPUs (AMD EPYC).", "Together these used 44 vCPU-minutes."]}}